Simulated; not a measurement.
{"step": "Al(CH3CH(CH3)O)Cl* → Al(CH3CH(CH3)O)* + Cl*", "face": "Al₃Ti(110)", "about": "Part of a network of reactions for the thermal atomic layer deposition of Al3Ti on itself. The slab was cut from the crystal at rev-vdW-DF2's lattice (a = 3.833, c = 8.610 Å), and is 8.1 Å thick, with its lowest 57% of atoms held and Al outermost. In rev-vdW-DF2 it had the lowest surface energy of 23 endings of 9 low-index faces that aren't polar, each in its smallest cell, at chemical potentials midway between those of the film's equilibria with its two neighbouring solids. In rev-vdW-DF2's tests of this slab with Cl, CO and an adatom, a finer k-mesh than the energies' moved an energy of adsorption by up to 0.03 eV (1.9%), a wider cell (where the site was the same) by 0.007 eV (0.5%), and more held layers by 0.07 eV (4.5%), where the percentages are of those energies' mean size.", "method": "Plane-wave PAW DFT in our DFT code. rev-vdW-DF2 made the structures and vibrations, from starts that learned potentials proposed, and r²SCAN+rVV10, optB88-vdW and RPBE are single points on those structures. optB88-vdW is close kin to rev-vdW-DF2, so their agreement shows little, and RPBE has no dispersion, so it binds large fragments too weakly. A star marks what is adsorbed. Each fragment is alone in its cell on a clean face, where a film that grows is crowded and rough. Energies are electronic, with no zero-point energy unless they say so. The slab is Al66Ti18, with its lowest 48 atoms held, in a cell of 1.40 nm² by 27.5 Å, with a dipole correction. Its k-mesh is 2×2 shifted for structures and 3×3 shifted for energies, which are extrapolated from a Gaussian smearing of 0.2 eV. Each energy had a search for lower electronic states. rev-vdW-DF2's also tested for a magnet, and the other methods have spin only where it found one. Wavenumbers are with the slab held still, so by the reduced mass the stretch of a bond to one of its atoms is too low, by up to about half where that atom is much the lighter. Reactants and products are each at their lowest found, and apart, from runs that aren't among those timed here. Atoms count as bonded within 1.22 times the sum of their covalent radii plus 0.1 Å, and hollows of different stacking aren't told apart.", "search": "The learned potential PET-MAD began 18 scans and 40 guesses with the bonds half made, and refined the lowest, which it also tried at 24 other places. Another learned potential climbed from 32 copies of the lowest tops. DFT tried 5 of the lowest paths, and a lower one may exist. Moves between sites and conformers are taken to be faster than the step. One calculator jumped between all these structures, which is the likely cause of any warning on its trajectory's energy.", "known_errors": ["Against 15 barriers of small molecules on Ru, Rh, Ir and NiAl, derived from measurements (three are those of functionals that match molecular beams, one of them RPBE), the mean absolute error was 0.41 eV (46% of the mean size) in rev-vdW-DF2, 0.50 (55%) in r²SCAN+rVV10, 0.35 (39%) in optB88-vdW and 0.16 (18%) in RPBE. On average rev-vdW-DF2 put the 7 from the gas 0.56 eV (77%) too low, the 5 splittings on the surface 0.29 eV (31%) too low and the 3 recombinations 0.28 eV (22%) too high. In rev-vdW-DF2, 29 differences between them of over 0.2 eV (0.87 on average) were 58% off, and 86% had the right sign. So rev-vdW-DF2 missed our pass mark (0.2 eV and 25%, with differences under 50% off and 85% right in sign). RPBE met it. Trends between faces are barely tested. No measured case had a halogen, a precursor or a large ligand, or was on Mo or a silicide.", "In all 26 whole reactions that were checked against tabulated enthalpies (of metal halides, carbonyls and RuO₄), all four methods put the way from the gaseous precursor to the film too far uphill, by a mean 1.6 to 1.9 eV a molecule (47% to 57% of the mean size). Their spread doesn't show this error, and how it's shared among the steps is unknown.", "A random 162 steps were searched again on PET-MAD alone, about three times as hard and from another seed. In rev-vdW-DF2 its top was over 0.1 eV lower (about 14% of a typical barrier) in 24, and that much higher in 11. Only 10 of the lower ones were converged saddles that lead to the products, and those were at most 0.5 eV lower.", "As a test of the program alone, VASP made r²SCAN+rVV10 single points on the same structures for 1099 steps of smaller fragments without spin. Its barriers differed from our DFT code's by a mean 0.004 eV (0.6% of their mean size), and by at most 0.03."], "outcome": "The top is a saddle that was converged on DFT's forces, with a negative curvature along its mode. DFT relaxations from its two sides gave the structures before and after it. Those could stop at 0.05 eV/Å, so either may be a shelf and no true minimum.", "top_above_the_reactants_eV": {"rev-vdW-DF2": 0.89, "r²SCAN+rVV10": 1.01, "optB88-vdW": 0.91, "RPBE": 0.95, "range": "0.12 eV, 13% of their mean size (0.12 eV without RPBE)"}, "reaction_energy_eV": {"rev-vdW-DF2": 0.91, "r²SCAN+rVV10": 0.97, "optB88-vdW": 0.94, "RPBE": 0.74, "range": "0.23 eV, 26% of their mean size (0.06 eV without RPBE)", "signs": "agree"}, "rates": {"about": "By transition-state theory, at kT/h over the highest in free energy of the top and the two sides, with no tunnelling, diffusion or count of equivalent paths. Where two fragments meet, a constant is per site, and is to be multiplied by both coverages. The adsorbate's atoms vibrate harmonically on a rigid slab, with imaginary modes and those under 50 cm⁻¹ raised to that, which understates the entropy of what is loosely bound.", "°C": [200, 300, 400], "forward": {"rev-vdW-DF2_zero_point_change_to_the_top_eV": -0.02, "rev-vdW-DF2_prefactor_over_the_top_at_300_°C_per_s": "3.8e+12", "log10_rate_constant_per_s": {"rev-vdW-DF2": [3.4, 5.0, 6.2], "r²SCAN+rVV10": [2.1, 3.9, 5.2], "optB88-vdW": [3.2, 4.8, 6.0], "RPBE": [2.7, 4.4, 5.6], "range": [1.3, 1.1, 1.0], "range_without_RPBE": [1.3, 1.1, 1.0]}}, "backward": {"rev-vdW-DF2_zero_point_change_to_the_top_eV": 0.0, "rev-vdW-DF2_prefactor_over_the_top_at_300_°C_per_s": "4.4e+11", "log10_rate_constant_per_s": {"rev-vdW-DF2": [11.9, 11.9, 11.8], "r²SCAN+rVV10": [11.3, 11.3, 11.4], "optB88-vdW": [12.1, 12.0, 11.9], "RPBE": [9.3, 9.7, 10.0], "range": [2.8, 2.3, 1.9], "range_without_RPBE": [0.8, 0.7, 0.5]}}}, "in_rev-vdW-DF2": {"apart": {"Al(CH3CH(CH3)O)Cl*": "Al to 4 Al and 1 Ti; O to 1 Al", "Al(CH3CH(CH3)O)*": "Al to 4 Al and 1 Ti", "Cl*": "Cl to 2 Al"}, "along_the_path": {"before": {"eV_against_the_top_on_the_structures_mesh": -0.86, "parting_Al1–Cl13_Å": 2.16, "bonded": "Al to 4 Al and 1 Ti; O to 1 Al"}, "top": {"eV_against_the_top_on_the_structures_mesh": 0.0, "parting_Al1–Cl13_Å": 3.58, "bonded": "Al to 4 Al and 1 Ti; O to 1 Al; Cl to 2 Al"}, "after": {"eV_against_the_top_on_the_structures_mesh": -0.02, "parting_Al1–Cl13_Å": 3.9, "bonded": "Al to 5 Al and 1 Ti; O to 1 Al; Cl to 2 Al"}}, "at_the_top": {"bonds_to_the_slab_Å": {"Al1–Ti(s)": [2.55], "Al1–Al(s)": [2.66, 2.68, 3.04, 3.05], "O12–Al(s)": [1.95], "Cl13–Al(s)": [2.31, 2.79]}, "own_bonds_Å": {"C2–C6": 1.52, "C6–C8": 1.52, "Al1–O12": 1.83, "C6–O12": 1.46}, "bader_charge_e": -1.39, "bader_charges_e": {"Al1": 0.4, "C2": 0.02, "C6": 0.45, "C8": 0.02, "O12": -1.46, "Cl13": -0.85}, "work_function_eV": {"clean": 4.3, "with_it": 3.9}, "d_band_centre_of_the_bonded_atoms_when_clean_eV": 1.23, "largest_move_of_a_slab_atom_Å": 0.18, "wavenumbers_cm-1": "40i 21 38 61 64 107 142 171 194 227 241 246 280 342 410 508 544 824 908 914 925 1084 1132 1154 1310 1324 1353 1368 1430 1431 1444 1453 2892 2932 2934 2999 3001 3015 3021", "structure_Å": "Al1 0.00 0.00 1.16; C2 0.94 0.89 4.24; H3 -0.15 0.94 4.38; H4 1.42 1.14 5.19; H5 1.23 -0.14 3.97; C6 1.37 1.87 3.16; H7 2.47 1.80 3.00; C8 0.99 3.31 3.47; H9 1.32 3.98 2.66; H10 -0.10 3.40 3.59; H11 1.47 3.64 4.40; O12 0.74 1.50 1.90; Cl13 -2.78 2.04 2.14; Ti(s) -0.50 0.08 -1.35; Al(s) -1.84 -2.11 -0.02; Al(s) 0.96 2.28 0.13; Al(s) 0.94 -2.24 0.08; Al(s) -1.84 2.16 0.04; Al(s) -4.55 2.20 0.00"}}, "notes": ["In optB88-vdW the top lies below the reactants or the products, so the barrier is only the rise to the higher of those."], "run_times": ["a search for a fragment's poses with the learned potential PET-MAD (97 atoms): 700 s on 16 vCPUs (Intel Xeon).", "a search for a step's saddles with the learned potential PET-MAD (97 atoms): 418 s on 16 vCPUs (AMD EPYC).", "rev-vdW-DF2 search for a saddle and its ends in our DFT code, with the learned potential PET-MAD choosing the steps, 2 runs (97 atoms): 891 to 1,237 s each on 16 vCPUs (AMD EPYC, Intel Xeon).", "rev-vdW-DF2 relaxation of a slab in our DFT code (84 atoms): 22 s on 16 vCPUs (AMD EPYC).", "rev-vdW-DF2 single point on a slab in our DFT code, with a search for lower electronic states, 3 runs (84 to 97 atoms): 15 to 226 s each on 16 vCPUs (AMD EPYC).", "r²SCAN+rVV10 single point on a slab in our DFT code, with a search for lower electronic states, 2 runs (84 to 97 atoms): 85 to 167 s each on 16 vCPUs (AMD EPYC).", "optB88-vdW single point on a slab in our DFT code, with a search for lower electronic states, 2 runs (84 to 97 atoms): 29 to 62 s each on 16 vCPUs (AMD EPYC, Intel Xeon).", "RPBE single point on a slab in our DFT code, with a search for lower electronic states, 2 runs (84 to 97 atoms): 21 to 59 s each on 16 vCPUs (AMD EPYC).", "searches for saddles and their ends with a learned potential, and not DFT (97 atoms): 15 s on one shared H100.", "rev-vdW-DF2 force constants of an adsorbate by finite differences in our DFT code, 3 runs (97 atoms): 386 to 802 s each on 16 vCPUs (AMD EPYC, Intel Xeon)."]}